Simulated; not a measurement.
{"formula": "SrCuOSe", "space_group": "P6_3mc", "property": "optical response and colour of a metal", "method": {"name": "r²SCAN", "program": "dft", "known_error": "In our tests on 21 metals, its reflectance near 633 nm missed the measured one by 4 percentage points in the median, but by 19 to 28 in copper, TiN and AuAl₂, and in an earlier test by 38 in VN."}, "notes": ["The spectrum is that of independent particles, without local fields or spin–orbit coupling. The free electrons' damping isn't calculated, but taken as 0.1 eV. The transitions between bands are smeared by 0.1 eV, and their lifetimes, which would smooth peaks and dips, are left out.", "A reflectance is a flat surface's at normal incidence, and the colour is that of its mirror reflection in daylight. They and ε are means over polarisations. The film is free-standing and has that mean ε, and the sunlight is AM1.5G. The sphere is far smaller than the wavelength, and a value for a range is a mean over photon energy. The dip is the lowest clear local minimum from 390 to 750 nm, and its place is only rough.", "r²SCAN puts the filled d bands of Cu too high, so any transitions from them begin too low, in a true metal by some tenths of an eV. These are the figures of the magnetic order that is given, and can change much with that order. The plasma energy and colour can be far off if the moments are false.", "The lowest plasmon is taken as the first energy at which ε₁ rises through zero with an ε₂ under 2, or under 5 if that zero is sharp. The strongest peak of energy loss can lie far higher.", "The remaining notes are on the crystal's structure and ground state.", "r²SCAN binds monovalent Cu in oxides too weakly against divalent Cu and the metal, by about 0.1 eV for each Cu atom in our test against measurement. So it makes Cu₂O unstable against CuO and Cu, though the real one is stable."], "caution": "The crystal's structure or ground state is in some doubt; see the notes after the results.", "structure": {"cell": {"a": 3.981, "c": 11.528}, "sites": [["Sr", "2b", "1/3", "2/3", 0], ["Cu", "2a", 0, 0, 0.2225], ["O", "2a", 0, 0, 0.058], ["Se", "2b", "1/3", "2/3", 0.2899]], "relaxed_in": "r²SCAN", "starting_structure": "a calculated one from the Alexandria database"}, "values": {"unscreened_plasma_energy_of_free_electrons_eV": 2.66, "least_unscreened_plasma_energy_over_polarisations_eV": 0.95, "polarisation_of_plasmon_and_onset": "across c", "lowest_plasmon_eV": 2.25, "interband_onset_eV": null, "width_of_clear_window_above_plasmon_eV": 1.8, "reflectance_percent": {"450 nm": 10, "550 nm": 18, "633 nm": 29, "650 nm": 29}, "permittivity_at_633_nm": {"ε1": -0.17, "ε2": 2.7}, "dip_in_reflectance": {"wavelength_nm": 520, "reflectance_percent": 5}, "interband_ε2": {"0.5 eV": 15, "0.75 eV": 16, "1 eV": 5.0, "1.25 eV": 0.44, "1.5 eV": 1.6, "2 eV": 2.2, "3 eV": 0.94, "5 eV": 2.7}, "plasmonic_quality_−ε1/ε2_at_633_nm": 0.06, "colour_CIELAB": {"L*": 50, "a*": 23, "b*": 25, "C*": 34}, "sunlight_absorbed_by_an_opaque_piece_percent": 65, "daylight_through_a_10_nm_film_percent": 92, "width_of_hyperbolic_range_eV": 0.22, "absorption_of_a_small_sphere_in_water_um2_per_um3": {"400 to 700 nm": 13, "700 to 1350 nm": 21}, "mean_interband_ε2_from_800_to_2500_nm": 7.3}, "ground_state": {"method": "r²SCAN", "program": "dft", "energy_above_hull_meV_per_atom": 104, "magnetic_order": "ferromagnetic", "kind_of_order_is_decided_in_this_method": false}, "notes_on_the_results": {"notes": ["The free electrons' plasma energy is 2.66 eV (3.2 across c and 1.0 along c). The plasmon is given for light polarised across c, where the crystal conducts best. That polarisation's ε₁ first rises through zero at 1.55 eV, but with an ε₂ of 2.7 that is too damped to count as a plasmon. With such a loss a zero counts only if its width is under a fifth of its energy, and this one's width is 0.82 eV. The lowest zero that is sharp, or has little loss, is the plasmon at 2.25 eV. By axis, the lowest plasmons are: 2.25 eV (a zero at 1.55 eV is too damped) across c and none under 8 eV (a zero at 0.44 eV is too damped) along c.", "Up to 8 eV, the mean ε₂ of the transitions between bands has local peaks of 3.7 at 1.8 eV, 1.7 at 3.6 eV and 4.9 at 4.7 eV. For light polarised across c, the ε₂ of the transitions between bands is already over 1 at 0.3 eV, the lowest energy that is looked at, so no onset is given. But it falls under 1 higher up. Counting only energies below 5 eV, it stays there longest from 2.16 eV, and that stretch ends at 4.05 eV. It stays under 1 from the plasmon up to 4.05 eV, which is a clear window of 1.80 eV.", "At 633 nm, by axis, ε is −1.4 + 2.9i across c and 2.4 + 2.2i along c. Depending on the polarisation, it reflects 38% across c and 12% along c, a contrast of 26 points.", "Between 0.5 and 5 eV, a small sphere of it in water absorbs with its most prominent peak at 1.36 eV, where its cross-section for each volume is 160 μm² per μm³ and ε is −3.5 + 0.60i for the polarisation that absorbs most. The sphere's plasmon needs ε₁ near −3.5 and a small ε₂.", "From 0.78 eV to 1.00 eV the crystal is hyperbolic: ε₁ is negative for one polarisation and positive for another, and in both larger in size than ε₂. The loss matters least at 0.90 eV, where ε is −22 + 11i across c and 6.5 + 3.3i along c. Its lower end is set by the negative ε₁, and just beyond it ε is −24 + 24i across c. Its upper end is set by the positive ε₁, and just beyond it ε is 5.9 + 6.5i along c. The next widest such range is from 1.24 to 1.45 eV.", "The remaining notes are on the crystal's structure and ground state.", "The magnetic order is undecided, since the lowest states are too close to rank with confidence. DFT often gives a metal weak moments that the real one lacks, so this one's may not be real."]}, "run_times": {"this_property": ["r²SCAN single point with independent-particle optics (8 atoms, 882 k-points, 108 bands, k·p interpolation between the k-points, spin-polarised): 3.2 min on 4 vCPUs (AMD EPYC)."]}}